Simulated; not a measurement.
{"formula": "Sr8P5F", "space_group": "I-4", "property": "large polarons", "method": {"name": "r²SCAN+rVV10, by Fröhlich's model and Feynman's solution of it, from the band masses, the Born charges and the vibrations at Γ, with the response to a field in r²SCAN", "program": "dft", "known_error": "In our tests on six simple semiconductors and halides, the electrons' coupling lay within 20% of the value that follows from measurements in five (listed by Devreese, arXiv:cond-mat/0004497) and was half of it in CuCl (whose measured phonon we took from memory), and holes, edges of d or f bands and compounds of Pb, Bi or Po weren't tested."}, "notes": ["Masses are in electron masses, at the polar phonons' energy from each band edge, and α is the Fröhlich coupling. The model leaves out short-range forces, which can trap a carrier whatever its α.", "The remaining notes are on the crystal's structure and ground state.", "The gap in r²SCAN+rVV10 is typically 20 to 30% too narrow, by our tests."], "caution": "Some of these results are doubtful; see the notes after them.", "values": {"electron_frohlich_coupling": null, "electron_polaron_binding_meV": null, "electron_polaron_mass_m_e": null, "hole_frohlich_coupling": null, "hole_polaron_binding_meV": null, "hole_polaron_mass_m_e": null, "mean_longitudinal_polar_phonon_meV": null}, "structure": {"cell": {"a": 9.104, "c": 9.268}, "sites": [["Sr", "8g", 0.0632, 0.1873, 0.3035], ["Sr", "8g", 0.0734, 0.311, 0.9264], ["P", "2a", 0, 0, 0], ["P", "8g", 0.1309, 0.2501, 0.6169], ["F", "2c", 0, 0.5, 0.25]], "relaxed_in": "r²SCAN+rVV10", "starting_structure": "a calculated one from the Alexandria database"}, "ground_state": {"method": "r²SCAN+rVV10", "program": "dft", "energy_above_hull_meV_per_atom": 49, "magnetic_order": "none"}, "notes_on_the_results": {"notes": ["A vibration at Γ is imaginary, at 90i cm⁻¹, so the crystal would distort. That vibration's kinetic energy is 62% F and 35% Sr.", "ε∞ is 6.69. What follows is for the undistorted crystal, and leaves out any vibration that stays imaginary with the long wave's own field. By the others, 1/ε∞ − 1/ε₀, as a mean over directions, is 0.0908. The longitudinal polar modes that screen most lie between 23 and 37 meV. Of all this, only ε∞ counts as a value.", "Electrons, at Γ: the conductivity mass is 0.35, and α uses ⟨√m⟩² = 0.37. Summed over the polar modes, α is 1.19, and with a mean phonon of 31 meV the length √(ħ/2mω) is 18.3 Å. The polaron is bound by 36.9 meV, and its mass is 0.44. None of these numbers for the electrons counts as a value, since the crystal would distort.", "Holes, at Γ: the conductivity mass is 0.82, and α uses ⟨√m⟩² = 0.79, over 2 bands. Summed over the polar modes, α is 1.73, and with a mean phonon of 30 meV the length √(ħ/2mω) is 12.6 Å. The polaron is bound by 53.8 meV, and its mass is 1.2. The bands' mixing, which is left out, would make the polaron heavier. By direction and band, the masses run from about 0.24 to 1.9 or more, so one mass stands for them only roughly. None of these numbers for the holes counts as a value, since the crystal would distort.", "With so narrow a calculated gap, ε∞ and a light band's mass can be far off, and the polarons' values with them."]}, "run_times": {"this_property": ["r²SCAN+rVV10 finite-difference Γ-point phonons with their ground state (14 atoms, 4×4×4 k-mesh): 3.5 min on 16 vCPUs (Intel Xeon).", "r²SCAN DFPT permittivity and Born charges with their ground state (14 atoms, 4×4×4 k-mesh, further k-points of its own for the field's response): 31 s on 16 vCPUs (AMD EPYC).", "r²SCAN+rVV10 single point with band energies (14 atoms, 3×3×3 k-mesh, bands at 49 k-points): 13 s on 16 vCPUs (Intel Xeon).", "Together these used 68 vCPU-minutes."]}}